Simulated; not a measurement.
{"formula": "SrNiIrAs2", "space_group": "I-4m2", "property": "Bader charges", "method": {"name": "r²SCAN, with Bader's analysis of the density", "program": "our DFT code", "known_error": "In our tests on over 100 crystals, our DFT code's and VASP's mean charges of an element differed by 0.01 e in the median, and by about 0.3 e at most, in perchlorates, where our DFT code's match a calculation with all the electrons."}, "notes": ["A Bader charge is not an oxidation state: in a salt it's usually smaller, and in an alloy it also counts how the atoms share the space.", "Our own script averages the atoms' charges, and gives any maximum of the density on a bond between two like atoms of a non-metal or metalloid to those atoms.", "Electrons between the atoms, as in an electride, count as an atom's unless the density has a maximum there.", "The values leave out spin–orbit coupling.", "The remaining notes are on the crystal's structure and ground state.", "r²SCAN can give a metal moments that are too large, or that the real one lacks, and can choose the wrong order."], "caution": "The crystal's structure or ground state is in some doubt; see the notes after the results.", "values": {"mean_charges_e": {"Sr": 1.42, "Ni": 0.18, "Ir": -0.62, "As": -0.49}, "mean_basin_volumes_Å3": {"Sr": 18.8, "Ni": 12.8, "Ir": 21.3, "As": 22.1}}, "structure": {"cell": {"a": 4.01, "c": 12.069}, "sites": [["Sr", "2a", 0, 0, 0], ["Ni", "2c", 0, 0.5, 0.25], ["Ir", "2d", 0, 0.5, 0.75], ["As", "4e", 0, 0, 0.3623]], "relaxed_in": "r²SCAN", "starting_structure": "a calculated one from the Alexandria database"}, "ground_state": {"method": "r²SCAN", "program": "our DFT code", "energy_above_hull_meV_per_atom": 67, "magnetic_order": "ferromagnetic", "kind_of_order_is_decided_in_this_method": false}, "notes_on_the_results": {"notes": ["The remaining notes are on the crystal's structure and ground state.", "The magnetic order is undecided, since the lowest states are too close to rank with confidence."]}, "run_times": {"this_property": ["Our DFT code, r²SCAN single point with Bader charges (5 atoms, 864 k-points, spin-polarised): 57 s on 4 vCPUs (AMD EPYC)."]}}